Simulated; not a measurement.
{"formula": "Y2CoF8", "space_group": "C2/m", "property": "electronic permittivity and Born charges", "method": {"name": "HSE06 perturbation theory, with the ions held, on the structure from r²SCAN+U (U = 2.3 eV on Co), in its magnetic order", "program": "dft", "known_error": "In our tests of HSE06 on 15 magnetic insulators, beside four in which it gave no value or didn't finish, the electronic permittivity was typically 6% from the measured one, and no crystal's mean error was much over 10%, except in two compounds of Eu, whose values were 20 and 51% too high."}, "notes": ["The indices and the reflectance, at normal incidence, hold well below the gap and above the vibrations, and the polarisability is by Clausius and Mossotti's relation. A single permittivity is a mean over directions, and the single index and the reflectance follow from the mean electronic permittivity. The principal indices are listed lowest first, and the birefringence is their spread.", "Tensors have x along a and y in the plane of a and b, and a Born tensor is that of the atom at its site's listed position, with a row for each direction of the field. An element's sites are numbered in the structure's order.", "The structure's stability wasn't tested in HSE06.", "The remaining notes are on the crystal's structure and ground state.", "In our tests on five chlorides and bromides, the gap in r²SCAN with a U was up to 1.5 eV too narrow. We have tested no fluoride, whose gap may be several eV too narrow.", "r²SCAN+U can choose the wrong magnetic order, or give one to a crystal that really has none."], "caution": "The crystal's structure or ground state is in some doubt; see the notes after the results.", "values": {"electronic_permittivity": 2.31, "refractive_index": 1.52, "principal_refractive_indices": [1.498, 1.515, 1.545], "birefringence": 0.047, "reflectance_below_the_gap": 0.043, "electronic_polarisability_Å3_per_formula_unit": 10.5, "electronic_permittivity_tensor": [[2.39, 0, 0], [0, 2.3, 0], [0, 0, 2.24]], "born_charges_e": [{"site": "Y", "mean": 3.69, "tensor": [[3.9, 0, 0], [0, 3.79, 0], [-0.07, 0, 3.39]]}, {"site": "Co", "mean": 2.29, "tensor": [[2.61, 0, -0.1], [0, 2.04, 0], [0.03, 0, 2.23]]}, {"site": "F1", "mean": -1.19, "tensor": [[-1.9, 0, 0.48], [0, -0.71, 0], [0.55, 0, -0.96]]}, {"site": "F2", "mean": -1.23, "tensor": [[-1.51, 0, 0.1], [0, -0.71, 0], [0.12, 0, -1.45]]}, {"site": "F3", "mean": -1.21, "tensor": [[-0.89, -0.06, -0.27], [-0.03, -1.69, -0.15], [-0.31, -0.1, -1.04]]}]}, "structure": {"cell": {"a": 9.498, "b": 7.041, "c": 4.569, "beta": 108.36}, "sites": [["Y", "4i", 0.3248, 0, 0.6161], ["Co", "2a", 0, 0, 0], ["F", "4i", 0.1326, 0, 0.7529], ["F", "4i", 0.4213, 0, 0.2024], ["F", "8j", 0.1504, 0.1927, 0.2656]], "relaxed_in": "r²SCAN+U (U = 2.3 eV on Co)", "starting_structure": "a calculated one from the Alexandria database"}, "ground_state": {"method": "r²SCAN+U", "program": "dft", "energy_above_hull_meV_per_atom": 52, "magnetic_order": "ferromagnetic", "kind_of_order_is_decided_in_this_method": false}, "notes_on_the_results": {"notes": ["The remaining notes are on the crystal's structure and ground state.", "The magnetic order is undecided, since the lowest states are too close to rank with confidence.", "The gap depends on the order: in r²SCAN+U and on the same k-points, another state, with opposed spins and no net moment, has a gap that is 0.06 eV wider."]}, "run_times": {"this_property": ["HSE06 single point (11 atoms, 24 k-points, spin-polarised): 38 s on 16 vCPUs (Intel Xeon).", "HSE06 DFPT permittivity and Born charges with their ground state (11 atoms, 24 k-points, further k-points of its own for the field's response, spin-polarised): 3.0 min on 16 vCPUs (Intel Xeon).", "Together these used 59 vCPU-minutes."]}}